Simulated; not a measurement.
{"material": "A free film of rutile (P4₂/mnm) TiO2 with (100) faces, 6 layers of cations thick, in a 2×2 cell, at its crystal's own lattice, with 1 × (O replaced by 2 Cl) on each face of the cell", "series": ["A free film of rutile (P4₂/mnm) TiO2 with (100) faces, 6 layers of cations thick, in a 2×2 cell, at its crystal's own lattice, with both faces ended alike. What changes is the ending."], "method": "Plane-wave PAW DFT in VASP 6.6.1, with static nuclei and a 600 eV cutoff, on a neutral periodic film of Ti24O46Cl4 with 14 Å of vacuum and a dipole correction. It was cut from the crystal's r²SCAN+rVV10 structure (indexed on a cell of 4.584, 4.584 and 2.951 Å at 90.0°, 90.0° and 90.0°), with a face of 5.901 × 9.168 Å at 90.0°. Energies are on a 2×1 k-mesh that is shifted off Γ. Levels are on a 2×2 one with Γ, which can miss a band's edge, and so are HSE06's energies, as differences from r²SCAN+rVV10's. One-shot HSE06 is HSE06's energy and levels on r²SCAN+rVV10's orbitals, without self-consistency. There is no vibrational energy, substrate or electrode. The learned potential PET-MAD, with an electrostatic term of ours, relaxed 429 arrangements of a face on 1 cut of the crystal, with the inside held, and then 47 whole films. It also relaxed 2 starts made from the forms that like films take at another thickness or strain, in a smaller cell or in a like compound. With steps from PET-MAD, r²SCAN+rVV10 relaxed 6 structures, and this is the lowest that keeps the phase. The others ended +0.04, +0.07, +0.07, +0.07 and +0.07 eV from it. No larger cell was searched, and no other phase unless this film or a like one fell into it. Its cations were cut only as they can be in the face's smallest cell. Every atom was free, with no symmetry. The other functionals' values are single points on that structure and on its crystal's. By our own marks, a film keeps its phase if at most a twentieth of its middle layers' bonds break, as few are new, and as vectors they lie within 0.35 Å of the crystal's on average. A bond that moves by over 1.2 Å counts as broken.", "known_errors": ["We have no measured energy for this sort of ending.", "The crystals' ionisation energies in HSE06, one-shot or self-consistent, against 9 from photoemission on oxides and GaN: 7% off on average (our mark is 10%), and 3 are too large in size; the changes between them are 71% off (mark 50%), and 24 of 27 go the right way. This missed our marks.", "A search with twice the effort, from another seed, found a lower form, by over 0.02 J/m², in 3 of 34 films with an ending or moved ions that keep their phase. The largest gain was 0.09 J/m², or 8% of their mean surface energy.", "The records give the forms so found, but a film with no such start may have missed as much.", "In PBEsol, Quantum ESPRESSO's energies for each area differ from VASP's by 1.1% on average, in 82 of our bare films.", "On average over the 83 of our bare TiO2 films that had both, one-shot HSE06 differs from self-consistent HSE06 by 1.2% in the energy for each area, -0.04 eV (-0.4%) in the ionisation energy and +0.40 eV (+10.1%) in the gap.", "All these functionals put the anatase, brookite and α-PbO₂-type crystals under rutile, but calorimetry has the first two 27 and 7 meV per cation over it (Ranade et al., 2002), so comparisons of TiO2's phases are biased against rutile."], "thickness_at_the_crystal's_density_nm": 1.38, "r²SCAN+rVV10_phase": "Of the 72 bonds that its middle has as cut, it has broken 0, and it has made 0 new. As vectors they lie 0.12 Å from the crystal's. The coordination there is 5.7. So it keeps its phase.", "energies": {"about": "The film's energy over that of its crystal and the gases, for the area of its two faces, so it's their mean. The cell takes up 4 HCl and gives off 2 H2O, as free molecules at 0 K.", "surface_energy_J_per_m2": {"r²SCAN+rVV10": 0.902, "r²SCAN": 0.724, "PBEsol": 0.618, "LDA": 0.792, "one-shot HSE06": 0.602, "spread_as_percent_of_the_main_value": 33}, "the_compound's_usual_phase": "rutile (P4₂/mnm)", "the_film's_energy_over_that_phase's_crystal_and_the_gases_meV_per_cation": {"r²SCAN+rVV10": 253.9, "r²SCAN": 203.8, "PBEsol": 174.0, "LDA": 222.9, "one-shot HSE06": 169.3}, "coverage": "1.85 × (O replaced by 2 Cl) per nm²", "energy_of_the_change_from_the_bare_film_eV": {"for": "each (O replaced by 2 Cl)", "r²SCAN+rVV10": -0.883, "r²SCAN": -0.662, "PBEsol": -0.658, "LDA": -0.948, "one-shot HSE06": -0.506, "methods_agree_on_the_sign": "yes"}}, "r²SCAN+rVV10_stress": {"about": "The film's stress beyond its crystal's, as the mean of its two faces. It's positive where a face would shrink, and x is along the cell's first axis.", "surface_stress_N_per_m": {"xx": -0.19, "yy": -1.33, "xy": -0.07}}, "levels_eV": {"the_top's_vacuum_over_the_bottom's": {"r²SCAN+rVV10": -0.01, "r²SCAN": -0.01, "PBEsol": -0.02, "LDA": -0.02}, "about_the_edges": "Against the vacuum beside each face. The film's own edges are its last filled and first empty levels, wherever in the film they lie. The crystal's edges are those of the bulk, placed by the mean potential at the middle layers' cations, so they leave out surface states and confinement.", "the_film's_own_edges": {"r²SCAN+rVV10": {"top": {"ionisation_energy": 8.19, "electron_affinity": 5.74}, "bottom": {"ionisation_energy": 8.2, "electron_affinity": 5.75}, "gap": 2.45}, "one-shot HSE06": {"top": {"ionisation_energy": 8.83, "electron_affinity": 4.83}, "bottom": {"ionisation_energy": 8.84, "electron_affinity": 4.84}, "gap": 4.0}}, "the_crystal's_edges": {"r²SCAN+rVV10": {"top": {"ionisation_energy": 8.05, "electron_affinity": 5.84}, "bottom": {"ionisation_energy": 8.06, "electron_affinity": 5.85}, "gap": 2.2}, "one-shot HSE06": {"top": {"ionisation_energy": 8.73, "electron_affinity": 4.92}, "bottom": {"ionisation_energy": 8.74, "electron_affinity": 4.93}, "gap": 3.81}}, "change_in_the_crystal's_ionisation_energy_from_the_bare_film_as_the_faces'_mean": {"r²SCAN+rVV10": 0.37, "one-shot HSE06": 0.37, "methods_agree_on_the_sign": "yes"}}, "r²SCAN+rVV10_structure": {"about": "Coordinations are Hoppe's effective ones, with their weighted bond lengths. An anion's charge is Bader's, with its hydrogens'. A face's anions are those down to 1.2 Å under its outer layer of cations.", "space_group_within_0.05_A": "P1", "its_cut_leaves_two_like_faces": true, "the_crystal": {"coordination": 6.0, "bond_A": 1.954, "bader_charge_e": 2.37, "anions": ["16 O on 3 cations at 1.95 Å, -1.18 e"]}, "layers_of_cations_from_the_top": {"coordination": [4.6, 5.6, 5.8, 5.7, 5.7, 4.6], "bond_A": [1.936, 1.935, 1.946, 1.944, 1.94, 1.936], "bader_charge_e": [2.25, 2.34, 2.36, 2.35, 2.35, 2.25]}, "spacings_between_them_A": [2.274, 2.334, 2.283, 2.335, 2.281], "their_changes_from_the_crystal's_percent": [-0.8, 1.8, -0.4, 1.9, -0.5], "each_face's_anions_and_any_foreign_ones_inside": {"top": ["1 Cl on 1 cation at 2.23 Å, -0.55 e", "1 Cl on 2 cations at 2.41 Å, -0.59 e", "3 O on 2 cations at 1.82 Å, -1.04 e", "4 O on 3 cations at 1.97 Å, -1.18 e"], "bottom": ["1 Cl on 1 cation at 2.21 Å, -0.51 e", "1 Cl on 2 cations at 2.43 Å, -0.62 e", "3 O on 2 cations at 1.82 Å, -1.03 e", "4 O on 3 cations at 1.97 Å, -1.19 e"]}, "cell_A": [[5.901, 0.0, 0.0], [0.0, 9.168, 0.0], [0.0, 0.0, 29.4]], "fractional_positions": {"Cl": "0.2455 0.9132 0.7623; 0.5082 0.2303 0.7521; 0.7441 0.3664 0.2583; 0.0060 0.6750 0.2377", "O": "0.9989 0.1970 0.7261; 0.5081 0.6537 0.7241; 0.9988 0.6508 0.7236; 0.5061 0.8611 0.6685; 0.9982 0.8611 0.6685; 0.5008 0.3644 0.6667; 0.0053 0.3680 0.6639; 0.2542 0.1060 0.6505; 0.7503 0.1083 0.6496; 0.2511 0.6080 0.6445; 0.7534 0.6060 0.6442; 0.2521 0.9049 0.5892; 0.7527 0.9054 0.5889; 0.7523 0.4051 0.5863; 0.2540 0.4066 0.5859; 0.0032 0.1555 0.5700; 0.5020 0.1548 0.5697; 0.5031 0.6587 0.5677; 0.0016 0.6595 0.5672; 0.0028 0.3536 0.5088; 0.5024 0.3530 0.5087; 0.0031 0.8586 0.5086; 0.5021 0.8580 0.5085; 0.2521 0.1031 0.4905; 0.7527 0.1033 0.4902; 0.7529 0.6086 0.4902; 0.2521 0.6090 0.4902; 0.7525 0.4085 0.4316; 0.2526 0.4099 0.4313; 0.2522 0.9054 0.4291; 0.7532 0.9069 0.4290; 0.5003 0.1592 0.4130; 0.0043 0.1591 0.4129; 0.5047 0.6552 0.4099; 0.0016 0.6554 0.4098; 0.5033 0.3636 0.3551; 0.0011 0.3616 0.3532; 0.5028 0.8547 0.3499; 0.0034 0.8539 0.3495; 0.7522 0.1170 0.3350; 0.2532 0.1204 0.3336; 0.2573 0.6151 0.3307; 0.7507 0.6089 0.3283; 0.2628 0.4145 0.2750; 0.2549 0.9508 0.2707; 0.7513 0.9531 0.2704", "Ti": "0.2529 0.7506 0.7059; 0.7541 0.7241 0.6939; 0.2360 0.2530 0.6913; 0.7675 0.2585 0.6891; 0.5024 0.9868 0.6209; 0.0025 0.9853 0.6204; 0.4900 0.5061 0.6177; 0.0104 0.5140 0.6118; 0.7521 0.2526 0.5429; 0.2528 0.2404 0.5390; 0.7460 0.7522 0.5363; 0.2577 0.7558 0.5352; 0.0026 0.4946 0.4626; 0.5029 0.4924 0.4619; 0.9929 0.0021 0.4609; 0.5068 0.0142 0.4573; 0.2535 0.7558 0.3853; 0.2428 0.2516 0.3807; 0.7658 0.2542 0.3802; 0.7541 0.7414 0.3789; 0.4923 0.4923 0.3101; 0.5031 0.9958 0.3052; 0.0031 0.9937 0.3042; 0.0294 0.5200 0.2952"}}, "run_times": ["a crystal's r²SCAN+rVV10 relaxation in VASP, with steps from PET-MAD, 2 runs (6 atoms): 218 to 370 s each on 8 vCPUs (AMD EPYC, Intel Xeon).", "a search of the faces with the learned potential PET-MAD, 5 runs (18 to 74 atoms): 155 to 382 s each on 16 vCPUs (AMD EPYC, Intel Xeon).", "a film's r²SCAN+rVV10 relaxation in VASP, with steps from PET-MAD (18 atoms): 491 s on 8 vCPUs (Intel Xeon).", "a film's r²SCAN+rVV10 relaxation in VASP, with steps from PET-MAD, 11 runs (74 atoms): 894 to 2,445 s each on 16 vCPUs (AMD EPYC, Intel Xeon).", "relaxations with the learned potential PET-MAD, 2 runs (74 atoms): 38 to 46 s each on 8 vCPUs (AMD EPYC, Intel Xeon).", "a film's single points in VASP, in r²SCAN+rVV10, r²SCAN, PBEsol and the LDA, with Bader's charges by critic2 (74 atoms): 3,322 s on 16 vCPUs (AMD EPYC).", "a film's one-shot HSE06 single point in VASP, after one in r²SCAN+rVV10 (74 atoms): 1,691 s on 32 vCPUs (Intel Xeon).", "a crystal's single points in VASP, in r²SCAN+rVV10, r²SCAN, PBEsol and the LDA, with Bader's charges by critic2, 3 runs (6 to 24 atoms): 78 to 435 s each on 8 vCPUs (AMD EPYC, Intel Xeon).", "a crystal's one-shot HSE06 single point in VASP, after one in r²SCAN+rVV10 (24 atoms): 330 s on 16 vCPUs (Intel Xeon).", "a crystal's one-shot HSE06 single point in VASP, after one in r²SCAN+rVV10, 2 runs (6 atoms): 182 to 351 s each on 8 vCPUs (AMD EPYC).", "a film's single points in VASP, in r²SCAN+rVV10, r²SCAN, PBEsol and the LDA, with Bader's charges by critic2 (18 atoms): 339 s on 8 vCPUs (AMD EPYC).", "a film's one-shot HSE06 single point in VASP, after one in r²SCAN+rVV10 (18 atoms): 301 s on 16 vCPUs (AMD EPYC).", "a film's HSE06 single point in VASP, after one in r²SCAN+rVV10 (18 atoms): 3,705 s on 32 vCPUs (AMD EPYC).", "a crystal's HSE06 single point in VASP, after one in r²SCAN+rVV10 (6 atoms): 1,736 s on 16 vCPUs (AMD EPYC).", "a crystal's r²SCAN+rVV10 relaxation in VASP, with steps from PET-MAD, 2 runs (12 to 24 atoms): 394 to 976 s each on 16 vCPUs (AMD EPYC, Intel Xeon).", "a molecule's r²SCAN+rVV10 relaxation in VASP, and its single points in the other functionals, 2 runs (2 to 3 atoms): 239 to 457 s each on 16 vCPUs (AMD EPYC)."]}